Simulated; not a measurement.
{"formula": "V7Fe6B8", "space_group": "P6/m", "property": "a calculation that gave no result", "of": {"calculation": "magnetocrystalline anisotropy", "settings": {"functional": "r2SCAN", "self-consistent": false}}, "method": {"name": "magnetocrystalline anisotropy, for the crystal as relaxed in r²SCAN", "program": "dft"}, "notes": ["The remaining notes are on the crystal's structure and ground state.", "r²SCAN puts the magnetic metals Cr, Fe and Co too low in energy beside many of their compounds, so one that has been made can seem unstable, most of all where that element is among its competing phases.", "A non-collinear magnetic order, of which none was calculated, may be lower.", "r²SCAN can give a metal moments that are too large, or that the real one lacks, and can choose the wrong order."], "structure": {"cell": {"a": 8.68, "c": 2.98}, "sites": [["V", "1a", 0, 0, 0], ["V", "6j", 0.0868, 0.3719, 0], ["Fe", "6k", 0.1536, 0.6411, 0.5], ["B", "2c", "1/3", "2/3", 0], ["B", "6k", 0.0688, 0.8403, 0.5]], "relaxed_in": "r²SCAN", "starting_structure": "a guess, made by putting other elements into a known structure and scaling its cell"}, "ground_state": {"method": "r²SCAN", "program": "dft", "energy_above_hull_meV_per_atom": 101, "magnetic_order": "antiferromagnetic"}, "notes_on_the_results": {"notes": ["The anisotropy is not settled, since the spins' response to spin–orbit coupling comes out unstable. An unstable response may be the method's fault, or the calculated collinear order may be no minimum."]}, "run_times": {"this_calculation": ["r²SCAN single point with force-theorem magnetic anisotropy, stopped by an error, 3 runs (21 atoms, 273 k-points, spin-polarised): 4.8 to 16 min each on 16 vCPUs (Intel Xeon), summing to 27 min."]}}